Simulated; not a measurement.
{"formula": "Sr2Fe2Si2C", "space_group": "C2/m", "property": "orbital make-up of the electronic states", "method": {"name": "r²SCAN, with Löwdin's projections of the states", "program": "our DFT code", "known_error": "In our tests on 61 crystals, our DFT code and VASP agreed within 0.05 eV on a centre and 1 point on a share nine times in ten, but another choice of orbitals often changes a share by 10 to 60% of itself, and typically moves a centre by 0.1 eV, or by 0.3 for an early metal's d and 0.7 for a metal's p."}, "notes": ["Our DFT code projects the states on free atoms' orbitals, made orthogonal by Löwdin's method, and our own script averages over energy, so counts and shares are approximate.", "A shell's centre is the mean energy of the middle 80% of its filled states, over all its element's atoms, and its marks are the means around their 10% and 90% points. Its count includes its share of the bonds, so a formally empty shell has one too.", "Energies are from the Fermi level, and states are counted down to −12 eV, or −17 for Si 3p and C 2p. A shell may have gaps between its marks, so its centre is a mean and needn't be a level. Weight in a distant band can pull a mark far out, and the centre too.", "Densities of states are of both spins, and are converged to about 5%, except beside narrow peaks and in dips. Those at the Fermi level are averaged over about 0.1 eV, so beside a steep edge they take in its tail.", "The rest of the states lies in shells that aren't named, such as most elements' outer s, or in no orbital, as between the atoms. Most metals' empty p shells aren't projected on, so their neighbours' counts and shares take in part of that weight.", "The empty d shell of Sr is projected on for the shares, and not for the counts.", "The d shell of Sr is wide enough to take in part of the neighbours' states, so its weight at the Fermi level can be too high.", "The remaining notes are on the crystal's structure and ground state.", "r²SCAN puts the magnetic metals Cr, Fe and Co too low in energy beside many of their compounds, so one that has been made can seem unstable, most of all where that element is among its competing phases.", "r²SCAN can give a metal moments that are too large, or that the real one lacks, and can choose the wrong order."], "structure": {"cell": {"a": 11.116, "b": 4.065, "c": 7.305, "beta": 127.08}, "sites": [["Sr", "4i", 0.4416, 0, 0.6931], ["Fe", "4i", 0.1855, 0, 0.0775], ["Si", "4i", 0.2001, 0, 0.7766], ["C", "2a", 0, 0, 0]], "relaxed_in": "r²SCAN", "starting_structure": "a calculated one, made by putting other elements into a structure from the Materials Project or the Crystallography Open Database and relaxing it with the learned potential PET-OMat"}, "values": {"filled_shells": {"Fe 3d": {"electrons_per_atom": 6.9, "centre_eV": -2.19, "lower_mark_eV": -4.1, "upper_mark_eV": -0.5}, "Si 3p": {"electrons_per_atom": 3.3, "centre_eV": -2.48, "lower_mark_eV": -4.1, "upper_mark_eV": -0.8}, "C 2p": {"electrons_per_atom": 3.4, "centre_eV": -3.15, "lower_mark_eV": -4.3, "upper_mark_eV": -1.2}}, "states_at_the_fermi_level_per_eV_per_atom": 0.52, "mean_states_per_eV_per_atom_in_ranges_from_the_fermi_level": {"−1.5 to 0 eV": 0.75, "−0.3 to 0 eV": 0.59, "0 to 0.3 eV": 0.35, "0 to 1.5 eV": 0.47}, "shares_at_the_fermi_level_percent": {"Fe 3d": 56, "Sr 4d": 16, "Si 3p": 15, "C 2p": 5, "the rest": 9}, "states_at_the_fermi_level_per_eV_per_atom_of_its_element": {"Sr 4d": 0.29, "Fe 3d": 1.01, "Si 3p": 0.27, "C 2p": 0.18}}, "ground_state": {"method": "r²SCAN", "program": "our DFT code", "energy_above_hull_meV_per_atom": 106, "magnetic_order": "antiferromagnetic"}, "notes_on_the_results": {"notes": ["Within 1.5 eV of the Fermi level the density of states, per eV and atom and averaged over about 0.1 eV, is highest (1.16) at −1.35 eV. It stays above half of that from −1.48 to −0.83 eV. Within 1.5 eV of the Fermi level it is lowest (0.30) at +0.40 eV."]}, "run_times": {"this_property": ["Our DFT code, r²SCAN single point with density of states, 2 runs (7 atoms, 10×10×10 k-mesh, 19×19×19 k-mesh for the density of states, spin-polarised): 4.7 to 4.8 min each on 16 vCPUs (AMD EPYC).", "Of these, the runs added for the analysis of the shells (methods run: r²SCAN) used 77 vCPU-minutes.", "Of these, the runs added for the analysis of the Fermi level (methods run: r²SCAN) used 74 vCPU-minutes.", "A calculation may also rest on runs that weren't added for it."]}}